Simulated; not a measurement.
{"formula": "LaPt4ZnAl2", "space_group": "R-3m", "property": "plasma frequency and Fermi velocity", "method": {"name": "r²SCAN", "program": "The DFT code and BoltzTraP2 26.3.1", "known_error": "In our tests on 28 metals, its plasma frequencies missed the measured ones by 13% in the median and were mostly too high, most of all in the magnets Fe and FeSn, at 1.7 and 2.6 times the measured."}, "notes": ["BoltzTraP2 interpolated the bands from 169 irreducible k-points. The sums over the Fermi surface are at 300 K, without spin–orbit coupling. The plasma frequency is Drude's, unscreened. All electrons are taken to have one mean free path λ, which isn't calculated. Correlations that make electrons heavier are left out."], "values": {"plasma_frequency_eV": 4.91, "rms_fermi_velocity_1e5_m_per_s": 6.7, "resistivity_times_mean_free_path_1e-16_ohm_m2": 14.9, "lowest_plasma_frequency_eV": 3.33, "highest_plasma_frequency_eV": 5.54, "resistivity_times_mean_free_path_along_best_axis_1e-16_ohm_m2": 12.0, "resistivity_times_mean_free_path_along_worst_axis_1e-16_ohm_m2": 28.7}, "structure": {"cell": {"a": 4.26, "c": 26.914}, "sites": [["La", "3a", 0, 0, 0], ["Pt", "6c", 0, 0, 0.1348], ["Pt", "6c", 0, 0, 0.4057], ["Zn", "3b", 0, 0, 0.5], ["Al", "6c", 0, 0, 0.2356]], "relaxed_in": "r²SCAN", "starting_structure": "a calculated one from the Alexandria database"}, "ground_state": {"method": "r²SCAN", "program": "dft", "energy_above_hull_meV_per_atom": 33, "magnetic_order": "none"}, "notes_on_the_results": {"notes": ["The plasma frequency is 5.54 eV in the ab plane and 3.33 along c, with a root mean square of 4.91. On their own k-mesh, these sums have 0.36 states per eV and atom at the Fermi level.", "The resistivity times λ is 12.0 × 10⁻¹⁶ Ω m² in the ab plane and 28.7 along c, with a harmonic mean of 14.9."]}, "run_times": {"this_property": ["r²SCAN single point with band energies (8 atoms, 392 k-points, bands at 66 k-points): 14 s on 4 vCPUs (Intel Xeon).", "r²SCAN single point with band energies, 2 runs (8 atoms, 392 k-points): 10 s (bands at 169 k-points) and 12 s (bands at 320 k-points) on 16 vCPUs (AMD EPYC).", "BoltzTraP2, band interpolation and Boltzmann transport, 2 runs (8 atoms, 4 bands): 8 s (169 irreducible k-points) and 10 s (66 irreducible k-points) on 4 vCPUs (AMD EPYC).", "Together these used 8.0 vCPU-minutes."]}}